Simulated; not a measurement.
{"formula": "GaNbO4", "space_group": "C2/m", "property": "orbital make-up of the electronic states", "method": {"name": "r²SCAN, with Löwdin's projections of the states", "program": "our DFT code", "known_error": "In our tests on 61 crystals, our DFT code and VASP agreed within 0.05 eV on a centre and 1 point on a share nine times in ten, but another choice of orbitals often changes a share by 10 to 60% of itself, and typically moves a centre by 0.1 eV, or by 0.3 for an early metal's d and 0.7 for a metal's p."}, "notes": ["Our DFT code projects the states on free atoms' orbitals, made orthogonal by Löwdin's method, and our own script averages over energy, so counts and shares are approximate.", "A shell's centre is the mean energy of the middle 80% of its filled states, over all its element's atoms, and its marks are the means around their 10% and 90% points. Its count includes its share of the bonds, so a formally empty shell has one too.", "What a shell has below the lowest energy that is counted, as in the 2s bands of N, O and F, is left out, so its count can be short.", "Energies are from the valence-band top, and states are counted down to −12 eV, or −17 for Ga 4s. A shell may have gaps between its marks, so its centre is a mean and needn't be a level. Weight in a distant band can pull a mark far out, and the centre too.", "The shares of the highest filled and the lowest empty state are means over any states that are degenerate with them. Those within 0.3 eV can differ, since a flatter band nearby can outweigh that state.", "The rest of the states lies in shells that aren't named, such as most elements' outer s, or in no orbital, as between the atoms. Most metals' empty p shells aren't projected on, so their neighbours' counts and shares take in part of that weight.", "The remaining notes are on the crystal's structure and ground state.", "In a wide-gap oxide of Ti, V, Nb, Ta, Mo or W, the gap in r²SCAN is typically 0 to 15% below the measured edge of absorption, by our tests."], "structure": {"cell": {"a": 12.491, "b": 3.795, "c": 6.622, "beta": 107.9}, "sites": [["Ga", "4i", 0.1976, 0, 0.316], ["Nb", "4i", 0.1035, 0, 0.7323], ["O", "4i", 0.0543, 0, 0.3649], ["O", "4i", 0.1379, 0, 0.0162], ["O", "4i", 0.259, 0, 0.6454], ["O", "4i", 0.3622, 0, 0.2979]], "relaxed_in": "r²SCAN", "starting_structure": "a calculated one from the Materials Project"}, "values": {"filled_shells": {"Ga 4s": {"electrons_per_atom": 0.5, "centre_eV": -5.51, "lower_mark_eV": -6.4, "upper_mark_eV": -2.8}, "Ga 4p": {"electrons_per_atom": 0.7, "centre_eV": -3.5, "lower_mark_eV": -5.0, "upper_mark_eV": -1.5}, "Nb 4d": {"electrons_per_atom": 2.5, "centre_eV": -3.32, "lower_mark_eV": -5.1, "upper_mark_eV": -1.5}, "O 2p": {"electrons_per_atom": 4.9, "centre_eV": -2.12, "lower_mark_eV": -4.8, "upper_mark_eV": -0.4}}, "shares_within_0.3_eV_of_the_valence_band_top_percent": {"O 2p": 97, "Nb 4d": 1, "the rest": 2}, "shares_within_0.3_eV_of_the_conduction_band_bottom_percent": {"Nb 4d": 77, "O 2p": 16, "Ga 4s": 2, "Ga 4p": 1, "the rest": 4}, "shares_of_the_highest_filled_state_percent": {"O 2p": 97, "the rest": 3}, "shares_of_the_lowest_empty_state_percent": {"Nb 4d": 81, "O 2p": 16, "Ga 4p": 1, "the rest": 1}}, "ground_state": {"method": "r²SCAN", "program": "our DFT code", "energy_above_hull_meV_per_atom": 0, "magnetic_order": "none"}, "run_times": {"this_property": ["Our DFT code, r²SCAN single point with density of states (12 atoms, 196 k-points, 2,025-point k-mesh for the density of states): 21 s on 16 vCPUs (AMD EPYC)."]}}